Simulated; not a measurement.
{"formula": "Y5Zn2Bi", "space_group": "I4/mcm", "property": "orbital make-up of the electronic states", "method": {"name": "r²SCAN, with Löwdin's projections of the states", "program": "our DFT code", "known_error": "In our tests on 61 crystals, our DFT code and VASP agreed within 0.05 eV on a centre and 1 point on a share nine times in ten, but another choice of orbitals often changes a share by 10 to 60% of itself, and typically moves a centre by 0.1 eV, or by 0.3 for an early metal's d and 0.7 for a metal's p."}, "notes": ["Our DFT code projects the states on free atoms' orbitals, made orthogonal by Löwdin's method, and our own script averages over energy, so counts and shares are approximate.", "A shell's centre is the mean energy of the middle 80% of its filled states, over all its element's atoms, and its marks are the means around their 10% and 90% points. Its count includes its share of the bonds, so a formally empty shell has one too.", "In our tests against measurement (in arXiv:1505.05245 and arXiv:2007.11150), r²SCAN put the d states of Zn and Cd 1.6 to 3.2 eV too high.", "Energies are from the Fermi level, and states are counted down to −17 eV. A shell may have gaps between its marks, so its centre is a mean and needn't be a level. Weight in a distant band can pull a mark far out, and the centre too.", "Densities of states are of both spins, and are converged to about 5%, except beside narrow peaks and in dips. Those at the Fermi level are averaged over about 0.1 eV, so beside a steep edge they take in its tail.", "The rest of the states lies in shells that aren't named, such as most elements' outer s, or in no orbital, as between the atoms. Most metals' empty p shells aren't projected on, so their neighbours' counts and shares take in part of that weight.", "The d shell of Y is wide enough to take in part of the neighbours' states, so its weight in the filled states and at the Fermi level can be too high.", "These states are calculated without spin–orbit coupling, which would split Bi 6p."], "caution": "The crystal's structure or ground state is in some doubt; see the notes after the results.", "values": {"filled_shells": {"Y 4d": {"electrons_per_atom": 2.2, "centre_eV": -1.51, "lower_mark_eV": -4.4, "upper_mark_eV": -0.3}, "Zn 3d": {"electrons_per_atom": 9.9, "centre_eV": -7.14, "lower_mark_eV": -7.2, "upper_mark_eV": -7.1}, "Bi 6s": {"electrons_per_atom": 1.6, "centre_eV": -11.43, "lower_mark_eV": -11.5, "upper_mark_eV": -10.3}, "Bi 6p": {"electrons_per_atom": 3.8, "centre_eV": -3.08, "lower_mark_eV": -4.0, "upper_mark_eV": -1.4}}, "states_at_the_fermi_level_per_eV_per_atom": 0.63, "mean_states_per_eV_per_atom_in_ranges_from_the_fermi_level": {"−1.5 to 0 eV": 0.8, "−0.3 to 0 eV": 0.45, "0 to 0.3 eV": 0.9, "0 to 1.5 eV": 0.97}, "shares_at_the_fermi_level_percent": {"Y 4d": 83, "Bi 6p": 1, "Zn 3d": 1, "the rest": 15}, "states_at_the_fermi_level_per_eV_per_atom_of_its_element": {"Y 4d": 0.84, "Zn 3d": 0.021, "Bi 6s": 0.005, "Bi 6p": 0.053}}, "structure": {"cell": {"a": 8.147, "c": 12.942}, "sites": [["Y", "4c", 0, 0, 0], ["Y", "16l", 0.1537, 0.6537, 0.1415], ["Zn", "8h", 0.3612, 0.8612, 0], ["Bi", "4a", 0, 0, 0.25]], "relaxed_in": "r²SCAN", "starting_structure": "a calculated one from the Alexandria database"}, "ground_state": {"method": "r²SCAN", "program": "our DFT code", "energy_above_hull_meV_per_atom": 0, "magnetic_order": "ferromagnetic", "kind_of_order_is_decided_in_this_method": false}, "notes_on_the_results": {"notes": ["Within 1.5 eV of the Fermi level the density of states, per eV and atom and averaged over about 0.1 eV, is highest (1.39) at −0.80 eV. It stays above half of that from −1.03 to −0.38 eV. Within 1.5 eV of the Fermi level it is lowest (0.40) at −1.15 eV.", "The remaining notes are on the crystal's structure and ground state.", "DFT often gives a metal weak moments that the real one lacks, so this one's may not be real."]}, "run_times": {"this_property": ["Our DFT code, r²SCAN single point with density of states, 2 runs (16 atoms, 10×10×10 k-mesh for the density of states, spin-polarised): 1.8 min (6×6×6 k-mesh) and 2.3 min (9×9×9 k-mesh) on 16 vCPUs (AMD EPYC)."]}}